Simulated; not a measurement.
{"formula": "RbLiLa2Se4", "space_group": "Cmcm", "property": "band gap", "method": {"name": "HSE06, without phonons or spin–orbit coupling, but for the values that name the coupling", "program": "dft", "known_error": "In our tests on 150 semiconductors to which it gave 1 to 4 eV, HSE06 missed the measured gap by 0.3 eV on average, and was up to about 1 eV too narrow in ionic ones."}, "notes": ["HSE06's band edges were sought on its k-mesh, at points where the ground state's bands lie at or near their edges, and where its own levels pointed to a narrower gap. So a place that symmetry doesn't fix is usually taken from those bands, and is only rough.", "Coordinates of k are in the reciprocal axes of the conventional cell."], "values": {"band_gap_eV": 2.42, "gap_type": "indirect", "valence_top_at": "near k = (0, 1, 0.39)", "conduction_bottom_at": "zone-boundary point k = (0, 1, 0)", "least_direct_gap_eV": 2.46, "least_direct_gap_at": "near k = (0, 1, 0.33)", "band_gap_with_spin_orbit_eV": 2.38}, "structure": {"cell": {"a": 4.391, "b": 14.599, "c": 14.989}, "sites": [["Rb", "4c", 0, 0.1078, 0.25], ["Li", "4c", 0, 0.8358, 0.25], ["La", "8f", 0, 0.3662, 0.0606], ["Se", "4a", 0, 0, 0], ["Se", "4c", 0, 0.4253, 0.25], ["Se", "8f", 0, 0.2624, 0.6113]], "relaxed_in": "r²SCAN+rVV10", "starting_structure": "a calculated one from the Alexandria database"}, "ground_state": {"method": "r²SCAN+rVV10", "program": "dft", "energy_above_hull_meV_per_atom": 4, "band_gap_eV": 2.01, "magnetic_order": "none"}, "notes_on_the_results": {"notes": ["At their nearest, the two edges' k-points lie 0.16 Å⁻¹ apart.", "The gap with spin–orbit coupling is HSE06's, less the 0.04 eV that the coupling takes from the gap in r²SCAN on this structure."]}, "run_times": {"this_property": ["HSE06 single point with band energies (16 atoms, 24 k-points, bands at 6 k-points): 34 s on 32 vCPUs (Intel Xeon).", "r²SCAN single point, 2 runs (16 atoms): 22 s (24 k-points) and 42 s (80 k-points) on 4 vCPUs (Intel Xeon).", "r²SCAN single point with band energies, 2 runs (16 atoms, 24 k-points): 16 s (bands at 34 k-points) and 26 s (bands at 60 k-points) on 16 vCPUs (Intel Xeon).", "r²SCAN single point with band energies (16 atoms, 24 k-points, bands at 9 k-points): 30 s on 4 vCPUs (Intel Xeon).", "r²SCAN+SOC single point with band energies (16 atoms, 24 k-points, with a search for the band edges over many further k-points): 29 s on 16 vCPUs (Intel Xeon).", "Together these used 43 vCPU-minutes.", "Of these, the runs added for a study of the band edges with spin–orbit coupling (methods run: r²SCAN, r²SCAN+SOC) used 25 vCPU-minutes.", "A calculation may also rest on runs that weren't added for it."]}}